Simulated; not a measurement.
{"formula": "C11H11NOS2", "space_group": "P-1", "property": "orbital make-up of the electronic states", "method": {"name": "r²SCAN+rVV10, with Löwdin's projections of the states", "program": "our DFT code", "known_error": "In our tests on 61 crystals, our DFT code and VASP agreed within 0.05 eV on a centre and 1 point on a share nine times in ten, but another choice of orbitals often changes a share by 10 to 60% of itself, and typically moves a centre by 0.1 eV, or by 0.3 for an early metal's d and 0.7 for a metal's p."}, "notes": ["Our DFT code projects the states on free atoms' orbitals, made orthogonal by Löwdin's method, and our own script averages over energy, so counts and shares are approximate.", "A shell's centre is the mean energy of the middle 80% of its filled states, over all its element's atoms, and its marks are the means around their 10% and 90% points. Its count includes its share of the bonds, so a formally empty shell has one too.", "Energies are from the valence-band top, and states are counted down to −12 eV. A shell may have gaps between its marks, so its centre is a mean and needn't be a level. Weight in a distant band can pull a mark far out, and the centre too.", "The shares of the highest filled and the lowest empty state are means over any states that are degenerate with them. Those within 0.3 eV can differ, since a flatter band nearby can outweigh that state.", "The rest of the states lies in shells that aren't named, such as most elements' outer s, or in no orbital, as between the atoms.", "The remaining notes are on the crystal's structure and ground state.", "In a crystal of molecules, the gap in r²SCAN+rVV10 was typically 35 to 45% narrower than by G₀W₀ in our tests."], "caution": "Some of these results are doubtful; see the notes after them.", "values": {"filled_shells": {"C 2p": {"electrons_per_atom": 2.7, "centre_eV": -5.75, "lower_mark_eV": -9.9, "upper_mark_eV": -1.9}, "H 1s": {"electrons_per_atom": 0.6, "centre_eV": -6.42, "lower_mark_eV": -10.4, "upper_mark_eV": -3.8}, "O 2p": {"electrons_per_atom": 4.1, "centre_eV": -5.46, "lower_mark_eV": -8.9, "upper_mark_eV": -2.0}, "N 2p": {"electrons_per_atom": 3.5, "centre_eV": -7.47, "lower_mark_eV": -11.3, "upper_mark_eV": -2.4}, "S 3p": {"electrons_per_atom": 4.1, "centre_eV": -3.15, "lower_mark_eV": -7.0, "upper_mark_eV": -0.7}}, "shares_within_0.3_eV_of_the_valence_band_top_percent": {"C 2p": 57, "S 3p": 28, "N 2p": 6, "O 2p": 6, "H 1s": 2, "the rest": 1}, "shares_within_0.3_eV_of_the_conduction_band_bottom_percent": {"C 2p": 62, "S 3p": 23, "N 2p": 4, "H 1s": 2, "O 2p": 1, "the rest": 7}, "shares_of_the_highest_filled_state_percent": {"C 2p": 47, "S 3p": 39, "O 2p": 6, "N 2p": 6, "H 1s": 2, "the rest": 1}, "shares_of_the_lowest_empty_state_percent": {"C 2p": 56, "S 3p": 24, "N 2p": 8, "H 1s": 1, "O 2p": 1, "the rest": 9}}, "structure": {"cell": {"a": 6.18, "b": 8.061, "c": 11.102, "alpha": 78.62, "beta": 79.63, "gamma": 76.27}, "sites": [["C", "2i", 0.0003, 0.4729, 0.3248], ["C", "2i", 0.0274, 0.3676, 0.77], ["C", "2i", 0.1495, 0.7385, 0.8576], ["C", "2i", 0.161, 0.6971, 0.5042], ["C", "2i", 0.1856, 0.3429, 0.3431], ["C", "2i", 0.2182, 0.0918, 0.0976], ["C", "2i", 0.215, 0.8665, 0.7633], ["C", "2i", 0.3031, 0.5838, 0.8865], ["C", "2i", 0.4119, 0.3174, 0.2746], ["C", "2i", 0.4314, 0.8372, 0.6987], ["C", "2i", 0.4828, 0.444, 0.1789], ["H", "2i", -0.0263, 0.3975, 0.8637], ["H", "2i", 0.0719, 0.7205, 0.2448], ["H", "2i", 0.0993, 0.9872, 0.7379], ["H", "2i", 0.1673, -0.0133, 0.0676], ["H", "2i", 0.2038, 0.3014, 0.7639], ["H", "2i", 0.2407, 0.056, 0.1954], ["H", "2i", 0.2501, 0.4843, 0.9591], ["H", "2i", 0.3366, 0.4655, 0.5912], ["H", "2i", 0.3757, 0.1153, 0.0426], ["H", "2i", 0.3716, 0.5671, 0.1556], ["H", "2i", 0.4785, 0.9392, 0.6262], ["O", "2i", 0.0586, 0.2499, 0.0753], ["N", "2i", 0.1847, 0.5534, 0.5901], ["S", "2i", 0.1132, 0.1893, 0.4704], ["S", "2i", 0.361, 0.7585, 0.3923]], "relaxed_in": "r²SCAN+rVV10", "starting_structure": "a measured one from the Crystallography Open Database"}, "ground_state": {"method": "r²SCAN+rVV10", "program": "our DFT code", "energy_above_hull_meV_per_atom": 180, "magnetic_order": "none"}, "notes_on_the_results": {"notes": ["What a shell has below the lowest energy that is counted, as in the 2s bands of N, O and F, is left out, so its count can be short. That limit may run through a band here, so the marks and centres of H 1s and N 2p may depend on it.", "The remaining notes are on the crystal's structure and ground state.", "Its volume ends 7% smaller than in the measured structure from which it began. The calculation leaves out thermal and zero-point expansion."]}, "run_times": {"this_property": ["Our DFT code, r²SCAN+rVV10 single point with density of states (52 atoms, 60 k-points, 420-point k-mesh for the density of states): 1.8 min on 16 vCPUs (AMD EPYC)."]}}